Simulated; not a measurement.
{"formula": "Mg3Au4Ga7", "space_group": "C2/m", "property": "electric field gradients and quadrupole couplings", "method": {"name": "r²SCAN", "program": "dft", "known_error": "These runs use's own PAW data, which differ from the ground state's."}, "notes": ["The gradients are for atoms at rest. Vzz is the tensor's principal value of largest size. A coupling is the size of eQVzz/h, for the isotope's tabulated quadrupole moment Q (Stone, IAEA, INDC(NDS)-0833, 2021). A site's number counts its element's sites in the structure's order.", "Spin–orbit coupling is left out, which can move the gradients at and beside Au. In our tests it moved some heavy elements' by next to nothing, and Bi's in Bi₂Se₃ by over half."], "caution": "Some of these results are doubtful; see the notes after them.", "structure": {"cell": {"a": 15.154, "b": 3.995, "c": 10.062, "beta": 123.46}, "sites": [["Mg", "2a", 0, 0, 0], ["Mg", "4i", 0.3081, 0, 0.3047], ["Au", "4i", 0.1161, 0, 0.8165], ["Au", "4i", 0.3469, 0, 0.7616], ["Ga", "2c", 0, 0, 0.5], ["Ga", "4i", 0.1713, 0, 0.443], ["Ga", "4i", 0.3265, 0, 0.9913], ["Ga", "4i", 0.4787, 0, 0.6706]], "relaxed_in": "r²SCAN", "starting_structure": "a guess, made by putting other elements into a known structure and scaling its cell"}, "values": {"sites": {"Mg1": {"Vzz_1e21_V_per_m2": 0.75, "asymmetry": 0.19, "isotope": "25Mg", "quadrupole_coupling_size_MHz": 3.61, "highest_NQR_line_MHz": 1.08}, "Mg2": {"Vzz_1e21_V_per_m2": 1.12, "asymmetry": 0.09, "isotope": "25Mg", "quadrupole_coupling_size_MHz": 5.38, "highest_NQR_line_MHz": 1.61}, "Au1": {"Vzz_1e21_V_per_m2": 15.6, "asymmetry": 0.11, "Vzz_axis": "along a", "isotope": "197Au", "quadrupole_coupling_size_MHz": 207, "highest_NQR_line_MHz": 104}, "Au2": {"Vzz_1e21_V_per_m2": -16.7, "asymmetry": 0.06, "Vzz_axis": "at 13° to its shortest bond (to Ga)", "isotope": "197Au", "quadrupole_coupling_size_MHz": 221, "highest_NQR_line_MHz": 110}, "Ga1": {"Vzz_1e21_V_per_m2": -5.04, "asymmetry": 0.72, "isotope": "69Ga", "quadrupole_coupling_size_MHz": 20.8, "highest_NQR_line_MHz": 11.3}, "Ga2": {"Vzz_1e21_V_per_m2": 3.92, "asymmetry": 0.54, "isotope": "69Ga", "quadrupole_coupling_size_MHz": 16.2, "highest_NQR_line_MHz": 8.49}, "Ga3": {"Vzz_1e21_V_per_m2": -5.44, "asymmetry": 0.88, "isotope": "69Ga", "quadrupole_coupling_size_MHz": 22.5, "highest_NQR_line_MHz": 12.6}, "Ga4": {"Vzz_1e21_V_per_m2": 2.36, "asymmetry": 0.12, "isotope": "69Ga", "quadrupole_coupling_size_MHz": 9.75, "highest_NQR_line_MHz": 4.89}}}, "ground_state": {"method": "r²SCAN", "program": "dft", "energy_above_hull_meV_per_atom": 87, "magnetic_order": "none"}, "notes_on_the_results": {"notes": ["By Löwdin's projections in the DFT code, Au1's d orbitals hold 9.59 electrons, and dxy + dx²−y² − (dxz + dyz)/2 − dz² is −0.07, with z along the axis of Vzz; Au2's d orbitals hold 9.65 electrons, and dxy + dx²−y² − (dxz + dyz)/2 − dz² is +0.06, with z along the axis of Vzz. These counts move charge from anions to cations, so they compare only between sites with like neighbours, and to about 0.03 electron. A positive imbalance makes Vzz more positive, but uneven p orbitals, which aren't counted, often outweigh it.", "The gradient at Au1 and Au2 is less sure than the known error says. Those of linear gold(I) were 11 to 38% too small, and those of square-planar gold(III) up to 1.9 mm/s off, most of all where the measured one is near zero.", "At Mg1, Mg2, Ga1, Ga2, Ga3 and Ga4, a coarser mesh of k-points may change the gradient by up to a quarter, or by 0.04 × 10²¹ V/m² where it is small.", "Where the asymmetry is near 1, Vzz's sign and axis say little."]}, "run_times": {"this_property": ["r²SCAN single point with electric field gradients (14 atoms, 756 k-points): 37 s on 16 vCPUs (Intel Xeon).", "r²SCAN single point with electric field gradients on a coarser k-mesh as a check (14 atoms, 375 k-points): 76 s on 4 vCPUs (Intel Xeon).", "r²SCAN single point (14 atoms, 375 k-points): 19 s on 16 vCPUs (AMD EPYC).", "Together these used 20 vCPU-minutes."]}}